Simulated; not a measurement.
{"formula": "C20H32CoN6O12", "space_group": "P-1", "property": "refractive index and optical absorption", "method": {"name": "r²SCAN+rVV10 by independent particles, moved to HSE06's gap, without excitons, local fields, phonons or spin–orbit coupling", "program": "dft", "known_error": "We have no test on magnets, and in our tests on 54 other crystals with direct gaps over 1.2 eV, it missed the refractive index measured below the gap by 3% on average."}, "notes": ["The onsets share the error of HSE06's gap. In our tests on 44 magnetic insulators of 3d metals, HSE06 missed the measured gap, mostly an edge of absorption, by 0.7 eV on average, and was usually too wide.", "Coordinates of k are in the reciprocal axes of the conventional cell.", "The remaining notes are on the crystal's structure and ground state.", "Without a U, the gap in r²SCAN+rVV10 of a compound with moments on an open d shell can be several times too narrow.", "r²SCAN+rVV10 can choose the wrong magnetic order, or give one to a crystal that really has none."], "caution": "Some of these results are doubtful; see the notes after them.", "values": {"refractive_index_at_long_wavelengths": 1.74, "electronic_permittivity": 3.03, "refractive_index_at_589_nm": 1.81, "refractive_index_at_589_nm_by_polarisation": {"at 32° from c": 1.51, "at 32° from b": 1.82, "at 53° from a": 2.07}, "birefringence_at_long_wavelengths": 0.447, "birefringence_at_589_nm": 0.554, "abbe_number": 9.2, "onset_of_direct_absorption_at_1_per_μm_eV": 2.84, "onset_above_band_gap_eV": 0.13, "onset_of_direct_absorption_at_10_per_μm_eV": 2.87, "direct_absorption_at_589_nm_per_μm": 0, "efficiency_of_an_ideal_solar_cell_0.5_μm_thick_by_direct_absorption_percent": 5.4}, "structure": {"cell": {"a": 7.616, "b": 8.455, "c": 10.689, "alpha": 93.43, "beta": 100.83, "gamma": 109.43}, "sites": [["N", "2i", 0.1253, 0.823, 0.9748], ["N", "2i", 0.2938, 0.9115, 0.6507], ["N", "2i", 0.3702, 0.4441, 0.6136], ["H", "2i", 0.0148, 0.5606, 0.1993], ["H", "2i", -0.0148, 0.1307, 0.7807], ["H", "2i", 0.0795, 0.3955, 0.6039], ["H", "2i", 0.1527, 0.0572, 0.8007], ["H", "2i", 0.152, 0.4268, 0.457], ["H", "2i", 0.1816, 0.8496, 0.4129], ["H", "2i", 0.2131, 0.6031, 0.5769], ["H", "2i", 0.243, 0.1952, 0.5244], ["H", "2i", 0.3154, 0.4671, 0.9008], ["H", "2i", 0.2855, 0.5652, 0.2681], ["H", "2i", 0.3222, 0.9299, 0.3292], ["H", "2i", 0.3869, 0.9518, 0.0958], ["H", "2i", 0.4008, 0.2239, 0.6768], ["H", "2i", 0.4942, 0.2802, 0.5397], ["H", "2i", 0.5262, 0.7334, 0.0493], ["H", "2i", 0.4933, 0.6836, 0.7107], ["Co", "1a", 0, 0, 0], ["C", "2i", -0.0136, 0.316, 0.108], ["C", "2i", 0.0784, 0.5532, 0.8639], ["C", "2i", 0.1936, 0.4697, 0.56], ["C", "2i", 0.1792, 0.3122, 0.1639], ["C", "2i", 0.2641, 0.569, 0.9208], ["C", "2i", 0.3033, 0.8376, 0.0298], ["C", "2i", 0.3154, 0.4507, 0.2492], ["C", "2i", 0.3795, 0.7142, 1.0042], ["C", "2i", 0.3776, 0.276, 0.5866], ["C", "2i", 0.4866, 0.4362, 0.3074], ["O", "2i", 0.0965, 0.1275, 0.8442], ["O", "2i", 0.1332, 0.8677, 0.5755], ["O", "2i", 0.2115, 0.1798, 0.1312], ["O", "2i", 0.1984, 0.8423, 0.3244], ["O", "2i", 0.3139, 0.9641, 0.7664], ["O", "2i", 0.4347, 0.9027, 0.6101]], "relaxed_in": "r²SCAN+rVV10", "starting_structure": "a measured one from the Crystallography Open Database"}, "ground_state": {"method": "r²SCAN+rVV10", "program": "dft", "energy_above_hull_meV_per_atom": 281, "magnetic_order": "ferromagnetic", "kind_of_order_is_decided_in_this_method": false}, "notes_on_the_results": {"notes": ["Every transition is moved up by 1.43 eV, which makes the least direct gap 2.84 eV, as in HSE06. The band gap in HSE06 is 2.71 eV, and without a phonon or the flip of a spin nothing is absorbed between the two.", "The transition across r²SCAN+rVV10's least direct gap, at the zone-boundary point k = (0.5, 0, −0.5), is weak: its Kane energy 2|p|²/m is 0.25 eV, as a mean over polarisations. The first transition at that point whose mean Kane energy is 1 eV or more lies 1.24 eV higher. But absorption is strong just above that gap, so the transition across the least direct gap doesn't describe the edge.", "Some polarisation reaches 1 per μm at 2.84 eV, and at 4.00 eV all of them do, a spread of 1.16 eV. The first polarisation lies at 24° from b and the last at 27° from c, 89° apart. In between, the strongest absorption falls back to 0.15 per μm, at 3.52 eV.", "Up to 10 eV, the mean ε₂, smoothed by 0.1 eV, has peaks of 4.0 at 4.1 eV, 1.9 at 5.5 eV, 2.9 at 7.0 eV and 1.1 at 8.4 eV.", "Sunlight (AM1.5G) offers 3.9 mA/cm² above the band gap of 2.71 eV, of which a film 500 nm thick on a mirror, with no reflection at its front, absorbs 2.4 by direct transitions. With only the radiative loss of a perfect absorber with that gap, a film's efficiency would be 5.4%. That is as uncertain as the absorption near the edge.", "The shift exceeds the gap that it corrects, so the strength of the absorption near the edge is uncertain. Where that absorption is strong, the index is uncertain too, even at long wavelengths. In a magnet one shift for all transitions is crude, and those within an ion's own shell, which colour many such crystals, are missing.", "The remaining notes are on the crystal's structure and ground state.", "Its volume ends 7% smaller than in the measured structure from which it began. The calculation leaves out thermal and zero-point expansion.", "The magnetic order is undecided, since the lowest states are too close to rank with confidence. The spins lie 7.6 Å or more apart and hardly couple, so they would be paramagnetic at all but the lowest temperatures.", "With one of its ions in another spin state, the crystal lies lower than in the state to which the values belong."]}, "run_times": {"this_property": ["HSE06 single point with band energies (71 atoms, 18 k-points, bands at 6 k-points, spin-polarised): 2.3 min on 32 vCPUs (Intel Xeon).", "r²SCAN+rVV10 single point with independent-particle optics (71 atoms, 75 k-points, 283 bands, k·p interpolation between the k-points, spin-polarised): 6.9 min on 16 vCPUs (Intel Xeon).", "r²SCAN+rVV10 single point with independent-particle optics (71 atoms, 75 k-points, 1 k-point for the optics, 89 empty bands, spin-polarised): 3.1 min on 16 vCPUs (AMD EPYC).", "Together these used 3.9 vCPU-hours."]}}